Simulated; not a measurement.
{"formula": "LiSrAl3N4", "space_group": "P-1", "property": "Seebeck coefficient against doping and temperature", "of": {"carriers": "electrons"}, "method": {"name": "Boltzmann equation at a constant relaxation time, on HSE06's bands with spin–orbit coupling, as our own script fitted them to its levels and r²SCAN's", "program": "The DFT code and BoltzTraP2 26.3.1", "known_error": "In our only tests with gaps over 1 eV in r²SCAN, on three oxides and TiCoSb, whose gaps reach 2.2 eV, it fell short of all 14 measured coefficients, typically by a third. Our checks add no k-points between the lines that a note describes, so a value can occasionally be off by several times what they show, above all where many bands cross near an edge, as in a supercell."}, "notes": ["Each mass is that of one parabolic band with as many electrons and the same conductivity or Seebeck coefficient.", "The values without an axis are for grains of all orientations side by side. In so low a symmetry the axes are the conductivity's principal ones, which are found anew at each doping and temperature.", "While one sign of carrier conducts, the coefficient depends on how the relaxation time changes with energy, and not on its length. The second set of values has scattering in proportion to the density of states, which in doped crystals missed measurements by more, nearly always falling short, and sometimes had the wrong sign.", "Doping only moves the Fermi level in the static crystal's bands, which is crude at 10²¹ per cm³. Phonon drag and polarons are left out, and whether the crystal can be so doped or so heated isn't calculated.", "The remaining notes are on the crystal's structure and ground state.", "The gap in r²SCAN is typically 20 to 30% too narrow, by our tests."], "structure": {"cell": {"a": 5.838, "b": 7.473, "c": 9.917, "alpha": 83.63, "beta": 76.83, "gamma": 79.59}, "sites": [["Li", "2i", 0.0313, 0.1738, 0.3881], ["Li", "2i", 0.2897, 0.3203, 0.8552], ["Sr", "2i", 0.4762, 0.1159, 0.1283], ["Sr", "2i", 0.4957, 0.366, 0.3727], ["Al", "2i", 0.031, 0.939, 0.1244], ["Al", "2i", 0.0524, 0.4543, 0.6232], ["Al", "2i", 0.0635, 0.7035, 0.8669], ["Al", "2i", 0.3216, 0.057, 0.6003], ["Al", "2i", 0.325, 0.5597, 0.1019], ["Al", "2i", 0.3318, 0.7915, 0.3525], ["N", "2i", 0.1144, 0.4171, 0.2202], ["N", "2i", 0.1263, 0.145, 0.9957], ["N", "2i", 0.1507, 0.6324, 0.4716], ["N", "2i", 0.1589, 0.9093, 0.7387], ["N", "2i", 0.3018, 0.7908, 0.1674], ["N", "2i", 0.331, 0.2952, 0.6438], ["N", "2i", 0.3373, 0.0228, 0.4117], ["N", "2i", 0.3488, 0.5686, 0.9075]], "relaxed_in": "r²SCAN", "starting_structure": "a calculated one from the Materials Project"}, "values": {"net_doping_per_cm3": [1e+18, 1e+19, 1e+20, 1e+21], "seebeck_coefficient_microvolt_per_K": {"300 K": [-416, -225, -72, -46], "600 K": [-520, -326, -163, -83], "900 K": [-608, -412, -235, -110]}, "seebeck_coefficient_with_scattering_by_density_of_states_microvolt_per_K": {"300 K": [-372, -186, -13, -23], "600 K": [-448, -251, -65, -36], "900 K": [-502, -305, -119, -43]}, "seebeck_coefficient_by_axis_microvolt_per_K": {"best conducting": {"300 K": [-422, -231, -65, -55], "600 K": [-512, -315, -141, -98], "900 K": [-582, -386, -207, -124]}, "second": {"300 K": [-410, -217, -63, -37], "600 K": [-506, -311, -149, -67], "900 K": [-594, -403, -281, -92]}, "third": {"300 K": [-416, -225, -99, -40], "600 K": [-557, -364, -212, -75], "900 K": [-655, -454, -219, -103]}}, "conductivity_over_relaxation_time_1e18_per_ohm_m_s": {"300 K": [0.057, 0.57, 5.6, 37], "600 K": [0.054, 0.54, 4.9, 36], "900 K": [0.047, 0.47, 4.4, 35]}, "conductivity_over_relaxation_time_by_axis_1e18_per_ohm_m_s": {"best conducting": {"300 K": [0.072, 0.73, 7.6, 50], "600 K": [0.069, 0.69, 6.1, 50], "900 K": [0.055, 0.55, 4.9, 49]}, "second": {"300 K": [0.062, 0.62, 5.4, 31], "600 K": [0.055, 0.54, 4.6, 31], "900 K": [0.044, 0.44, 4.4, 29]}, "third": {"300 K": [0.036, 0.36, 3.8, 29], "600 K": [0.039, 0.39, 4.1, 28], "900 K": [0.042, 0.42, 3.9, 27]}}, "fermi_level_above_the_conduction_band_bottom_eV": {"300 K": [-0.06, 0.01, 0.14, 0.37], "600 K": [-0.17, -0.05, 0.11, 0.36], "900 K": [-0.33, -0.15, 0.05, 0.34]}, "conductivity_mass_in_electron_masses": {"300 K": [0.5, 0.49, 0.51, 0.76], "600 K": [0.52, 0.52, 0.57, 0.77], "900 K": [0.59, 0.6, 0.64, 0.8]}, "seebeck_mass_in_electron_masses": {"300 K": [0.55, 0.55, 0.54, 1.5], "600 K": [0.62, 0.62, 0.74, 1.5], "900 K": [0.81, 0.82, 0.93, 1.3]}, "highest_power_factor_over_relaxation_time_1e10_W_per_m_K2_s": {"300 K": 7.8, "600 K": 25, "900 K": 43}, "doping_at_that_power_factor_per_cm3": {"300 K": 9e+20, "600 K": 8e+20, "900 K": 8e+20}, "seebeck_coefficient_at_that_power_factor_microvolt_per_K": {"300 K": -49, "600 K": -91, "900 K": -123}, "with_a_coefficient_of_at_least_100_microvolt_per_K": {"highest_power_factor_over_relaxation_time_1e10_W_per_m_K2_s": {"300 K": 3.5, "600 K": 25}, "doping_at_that_power_factor_per_cm3": {"300 K": 3e+19, "600 K": 7e+20}, "seebeck_coefficient_at_that_power_factor_microvolt_per_K": {"300 K": -140, "600 K": -100}}, "gap_of_these_bands_eV": 4.09}, "ground_state": {"method": "r²SCAN", "program": "dft", "energy_above_hull_meV_per_atom": 0, "magnetic_order": "none"}, "notes_on_the_results": {"notes": ["The bands are r²SCAN's, corrected by a fit to HSE06's own levels at 49 k-points. Near the edges the fit misses a point that is left out of it by about 6 meV, on average.", "The bands have a gap of 4.09 eV.", "Within 0.3 eV of their bottom, the conduction bands have minima at the zone-boundary point k = (0.5, 0.5, 0.5) (one valley). Here k is in the reciprocal axes of the conventional cell. Valleys with a barrier of under 15 meV between them count as one. Where two bands cross, the interpolation can make the crossing look like a valley.", "The sums count the calculated bands' states within 1.2 eV of the band edges, with BoltzTraP2's limit on the Fermi function's argument (fd._FD_XMAX) set to 60. For the second set, our script finds the mean squared velocity at each energy in bins of 0.005 meV, on up to eight randomly shifted k-meshes.", "BoltzTraP2 interpolated the bands from 2,148 k-points that symmetry leaves distinct, and misses further points near the edges by about 3 meV. The crystal's lattice planes lie up to 9.6 Å apart, so each k-point near a band edge was put on a line of 16 across the zone, at right angles to those planes. As a check, the sums were repeated with lines of half as many, and with a Fourier series that is smoother from one line to the next, each time with other random shifts. That changes the given tables of Seebeck coefficients and conductivities by 4% or less, with a coefficient's size taken as at least 86 μV/K and at most 500.", "The highest power factor is sought among the dopings of 10¹⁷ to 10²¹ per cm³ that give the coefficient the carriers' own sign, and leave the Fermi level within 0.5 eV of the gap. At 300 and 600 K its coefficient is under 100 μV/K in size, so the carriers' own conduction of heat would leave a poor thermoelectric."]}, "run_times": {"this_property": ["r²SCAN+SOC single point with band energies, 9 runs (36 atoms, 30 k-points): from 36 s (bands at 10 k-points) to 2.2 min (bands at 88 k-points) on 16 vCPUs (Intel Xeon), summing to 11 min.", "Gaussian-process model of a hybrid's correction to the bands, 4 runs: 3 to 4 s each on 4 vCPUs (Intel Xeon), summing to 13 s.", "HSE06+SOC single point with band energies, 4 runs (36 atoms, 12 k-points, light settings): from 86 s (bands at 9 k-points) to 2.5 min (bands at 12 k-points) on 32 vCPUs (Intel Xeon), summing to 7.2 min.", "r²SCAN+SOC single point with band energies, 20 runs (36 atoms, 30 k-points): from 74 s to 5.4 min (both of those: bands at 89 k-points) on 16 vCPUs (Intel Xeon), summing to 52 min.", "BoltzTraP2, band interpolation and Boltzmann transport, 2 runs (36 atoms): 1.7 min (19 bands, 1,156 irreducible k-points) and 3.4 min (18 bands, 2,148 irreducible k-points) on 16 vCPUs (AMD EPYC).", "BoltzTraP2, band interpolation and Boltzmann transport (36 atoms, 18 bands, 2,148 irreducible k-points): 2.5 min on 4 vCPUs (AMD EPYC).", "BoltzTraP2, band interpolation and search for valleys (36 atoms, 18 bands, 361 irreducible k-points): 18 s on 4 vCPUs (AMD EPYC).", "Together these used 22 vCPU-hours."]}}